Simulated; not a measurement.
{"formula": "Cu6SnO8", "space_group": "Fm-3m", "property": "effective masses", "method": {"name": "r²SCAN without spin–orbit coupling or phonons, as the bare bands' conductivity masses, averaged over each edge's carriers at 300 K", "program": "The DFT code and BoltzTraP2 26.3.1", "known_error": "We have no test on magnets, whose masses depend strongly on the functional."}, "notes": ["The distance to the next band is the least at one k-point, among the states within 0.1 eV of the edge.", "The masses are averaged over magnetic domains.", "Spin–orbit coupling on its heavy atoms can change the masses markedly.", "The moments are held in their order, which a real crystal may have lost at 300 K. Another order, even of nearly the same energy, can halve or double a heavy mass.", "The remaining notes are on the crystal's structure and ground state.", "r²SCAN can choose the wrong magnetic order, or give one to a crystal that really has none."], "caution": "Some of these results are doubtful; see the notes after them.", "values": {"electron_mass_mₑ": 2.6, "electron_density_of_states_mass_mₑ": 3.1, "effective_density_of_conduction_states_at_300_K_per_cm3": 1.3e+20, "distance_to_the_next_conduction_band_of_its_spin_eV": 0.32, "hole_mass_mₑ": 2.0, "hole_density_of_states_mass_mₑ": 2.7, "effective_density_of_valence_states_at_300_K_per_cm3": 1.1e+20, "distance_to_the_next_valence_band_of_its_spin_eV": 0.05}, "structure": {"cell": {"a": 9.144}, "sites": [["Cu", "24d", 0, 0.25, 0.25], ["Sn", "4a", 0, 0, 0], ["O", "32f", 0.1394, 0.1394, 0.1394]], "relaxed_in": "r²SCAN", "starting_structure": "a calculated one from the Materials Project"}, "ground_state": {"method": "r²SCAN", "program": "dft", "energy_above_hull_meV_per_atom": 51, "magnetic_order": "antiferromagnetic"}, "notes_on_the_results": {"notes": ["The gap of these bands, 0.52 eV, is well under HSE06's, 2.49, but HSE06 can overstate the gaps of such compounds, so either may be the nearer.", "The magnetic cell is twice as large as the crystal's primitive cell. That folds the bands, so the next band can be the same one, brought from another wavevector.", "The remaining notes are on the crystal's structure and ground state.", "The crystal's relaxation began in space group R-3m with 15 atoms in the primitive cell, and ended within 0.03 Å of the higher symmetry of space group Fm-3m.", "In its magnetic order, a distortion shifts atoms by up to 0.08 Å, which is averaged out in the structure that is given.", "Without a U, the gap in r²SCAN of a compound with moments on an open d shell can be several times too narrow."]}, "run_times": {"this_property": ["r²SCAN single point with band energies, 8 runs (30 atoms, 256 k-points, spin-polarised): from 55 s (bands at 24 k-points) to 3.0 min (bands at 160 k-points) on 16 vCPUs (AMD EPYC), summing to 18 min.", "BoltzTraP2, band interpolation and Boltzmann transport (30 atoms, 16 bands, 328 irreducible k-points): 9 s on 4 vCPUs (Intel Xeon).", "Together these used 4.8 vCPU-hours."]}}